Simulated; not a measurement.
{"formula": "SrCa2Po3", "space_group": "Immm", "property": "refractive index and optical absorption", "method": {"name": "r²SCAN+rVV10 by independent particles, moved to HSE06's gap, without excitons, local fields, phonons or spin–orbit coupling", "program": "dft", "known_error": "In our tests on 54 crystals with direct gaps over 1.2 eV, it missed the refractive index measured below the gap by 3% on average, while Abbe numbers were about a quarter too high, and absorption near the edge was often only half the measured."}, "notes": ["The onsets share the error of HSE06's gap. We have no test against measurement on compounds of Po or At, and in our tests on 56 of Tl, Pb or Bi, HSE06 without spin–orbit coupling missed the measured gap by 0.5 eV on average, and was usually too wide.", "The remaining notes are on the crystal's structure and ground state.", "Nearly all the compounds of Po from which the hull is built are copies of like elements' compounds, so a missing competing phase is likelier than usual.", "Without spin–orbit coupling, the gap in r²SCAN+rVV10 of a compound of Pb, Bi or Po can be far wider than the real one, as it is in PbTe and Bi₂Te₃.", "With spin–orbit coupling a gap in r²SCAN+rVV10 is usually too narrow, so it needn't be nearer the real one than the gap without."], "caution": "Some of these results are doubtful; see the notes after them.", "values": {"refractive_index_at_long_wavelengths": 2.63, "electronic_permittivity": 6.89, "refractive_index_at_589_nm": 2.96, "refractive_index_at_589_nm_by_polarisation": {"along a": 2.95, "along b": 2.96, "along c": 2.96}, "birefringence_at_long_wavelengths": 0.001, "birefringence_at_589_nm": 0.003, "abbe_number": null, "onset_of_direct_absorption_at_1_per_μm_eV": 2.46, "onset_above_band_gap_eV": 0.36, "onset_of_direct_absorption_at_10_per_μm_eV": 2.91, "direct_absorption_at_589_nm_per_μm": 0, "efficiency_of_an_ideal_solar_cell_0.5_μm_thick_by_direct_absorption_percent": 10.8}, "structure": {"cell": {"a": 4.665, "b": 6.622, "c": 14.008}, "sites": [["Sr", "2a", 0, 0, 0], ["Ca", "4i", 0, 0, 0.3345], ["Po", "2d", 0.5, 0, 0.5], ["Po", "4j", 0.5, 0, 0.1737]], "relaxed_in": "r²SCAN+rVV10", "starting_structure": "a guess, made by putting other elements into another crystal's structure, with its cell estimated from like compounds, by learned potentials and a fit to DFT's volumes"}, "ground_state": {"method": "r²SCAN+rVV10", "program": "dft", "energy_above_hull_meV_per_atom": 9, "magnetic_order": "none"}, "notes_on_the_results": {"notes": ["Every transition is moved up by 0.02 eV, which makes the least direct gap 2.40 eV, as in HSE06. The band gap in HSE06 is 2.10 eV, and without phonons nothing is absorbed between the two.", "The transition across r²SCAN+rVV10's least direct gap, at Γ, is allowed: its Kane energy 2|p|²/m is 14.73 eV, as a mean over polarisations (14 along a, 15 along b and 15 along c). That is summed over the 3 transitions within about 0.03 eV of the lowest.", "The polarisations' onsets lie close together: their spread, from where one reaches 1 per μm to where all do, is 0.02 eV.", "Up to 9 eV, the mean ε₂, smoothed by 0.1 eV, has a peak of 11 at 4.9 eV.", "The mean index rises by 0.3907 from 656 to 486 nm, for an Abbe number of 5.0, which doesn't count, since the crystal absorbs at or near those wavelengths.", "Sunlight (AM1.5G) offers 12.5 mA/cm² above the band gap of 2.10 eV, of which a film 500 nm thick on a mirror, with no reflection at its front, absorbs 6.6 by direct transitions. With only the radiative loss of a perfect absorber with that gap, a film's efficiency would be 10.8%.", "Spin–orbit coupling, which is left out, narrows the least direct gap by 0.83 eV, and may move the onsets by as much. The absorption at 589 nm could then be much stronger. A solar cell's efficiency could be far from this one."]}, "run_times": {"this_property": ["HSE06 single point with band energies (6 atoms, 48 k-points, bands at 1 k-point): 18 s on 16 vCPUs (Intel Xeon).", "r²SCAN+rVV10 single point with independent-particle optics, 2 runs (6 atoms, 72 k-points): 32 s (1 k-point for the optics, 28 empty bands) and 3.2 min (53 empty bands, k·p interpolation between the k-points) on 4 vCPUs (Intel Xeon).", "Together these used 20 vCPU-minutes."]}}